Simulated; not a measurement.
{"formula": "RhIrZn6", "space_group": "Pmm2", "property": "optical response and colour of a metal", "method": {"name": "r²SCAN", "program": "dft", "known_error": "In our tests on 21 metals, its reflectance near 633 nm missed the measured one by 4 percentage points in the median, but by 19 to 28 in copper, TiN and AuAl₂, and in an earlier test by 38 in VN."}, "notes": ["The spectrum is that of independent particles, without local fields or spin–orbit coupling. The free electrons' damping isn't calculated, but taken as 0.1 eV. The transitions between bands are smeared by 0.1 eV, and their lifetimes, which would smooth peaks and dips, are left out.", "A reflectance is a flat surface's at normal incidence, and the colour is that of its mirror reflection in daylight. They and ε are means over polarisations. The film is free-standing and has that mean ε, and the sunlight is AM1.5G. The sphere is far smaller than the wavelength, and a value for a range is a mean over photon energy.", "The lowest plasmon is taken as the first energy at which ε₁ rises through zero with an ε₂ under 2, or under 5 if that zero is sharp. The strongest peak of energy loss can lie far higher. Over 8 eV ε₁ often grazes zero, so the plasmon can be many eV wide, and another zero could have counted. Its energy hasn't been tested against measurement."], "values": {"unscreened_plasma_energy_of_free_electrons_eV": 5.21, "least_unscreened_plasma_energy_over_polarisations_eV": 4.15, "polarisation_of_plasmon_and_onset": "along a", "lowest_plasmon_eV": 15.63, "interband_onset_eV": null, "reflectance_percent": {"450 nm": 52, "550 nm": 56, "633 nm": 58, "650 nm": 58}, "permittivity_at_633_nm": {"ε1": -3.0, "ε2": 20}, "interband_ε2": {"0.5 eV": 54, "0.75 eV": 44, "1 eV": 31, "1.25 eV": 25, "1.5 eV": 19, "2 eV": 19, "3 eV": 10, "5 eV": 9.0}, "plasmonic_quality_−ε1/ε2_at_633_nm": 0.15, "colour_CIELAB": {"L*": 80, "a*": 0, "b*": 4, "C*": 4}, "sunlight_absorbed_by_an_opaque_piece_percent": 39, "daylight_through_a_10_nm_film_percent": 25, "width_of_hyperbolic_range_eV": 0.0, "absorption_of_a_small_sphere_in_water_um2_per_um3": {"400 to 700 nm": 18, "700 to 1350 nm": 5.5}, "mean_interband_ε2_from_800_to_2500_nm": 34}, "structure": {"cell": {"a": 4.271, "b": 5.272, "c": 4.821}, "sites": [["Rh", "1a", 0, 0, 0], ["Ir", "1d", 0.5, 0.5, 0.3338], ["Zn", "1b", 0, 0.5, 0.0263], ["Zn", "1c", 0.5, 0, 0.3099], ["Zn", "2g", 0, 0.2449, 0.5098], ["Zn", "2h", 0.5, 0.2548, 0.828]], "relaxed_in": "r²SCAN", "starting_structure": "a calculated one from the Open Quantum Materials Database"}, "ground_state": {"method": "r²SCAN", "program": "dft", "energy_above_hull_meV_per_atom": 17, "magnetic_order": "none"}, "notes_on_the_results": {"notes": ["The free electrons' plasma energy is 5.21 eV (6.3 along a, 4.1 along b and 5.0 along c). The plasmon is given for light polarised along a, where the crystal conducts best. That polarisation's ε₁ first rises through zero at 3.50 eV, but with an ε₂ of 7.2 that is too damped to count as a plasmon. The lowest zero that is sharp, or has little loss, is the plasmon at 15.63 eV.", "Up to 8 eV, the mean ε₂ of the transitions between bands has a local peak of 12 at 4.4 eV. For light polarised along a, the ε₂ of the transitions between bands is already over 1 at 0.3 eV, the lowest energy that is looked at, so no onset is given. A clear window, in which it stays under 1 just above the plasmon, is looked for only where the plasmon lies under 5 eV.", "At 633 nm, by axis, ε is −7.8 + 16i along a, −4.8 + 27i along b and 3.5 + 18i along c. Depending on the polarisation, it reflects 62% along a, 62% along b and 50% along c, a contrast of 12 points.", "The absorption of a small sphere of it in water has no strong, clear peak between 0.5 and 5 eV, but rises to 59 μm² per μm³ by 5 eV. The sphere's plasmon needs ε₁ near −3.5 and a small ε₂.", "From 1.19 eV to 2.65 eV, ε₁ is negative for one polarisation and positive for another, and that is the widest of several such stretches. But to count as hyperbolic it has to be larger in size than ε₂ in both, and no such range is 0.05 eV wide. Within that stretch it comes nearest at 1.76 eV, where ε is −9.4 + 17i along a, 0.67 + 29i along b and 5.4 + 17i along c."]}, "run_times": {"this_property": ["r²SCAN single point with independent-particle optics (8 atoms, 560 k-points, 280-point k-mesh for the optics, 101 bands, k·p interpolation between the k-points): 91 s on 4 vCPUs (AMD EPYC)."]}}